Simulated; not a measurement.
{"series": "Loss of F from WFₙ as a radical, in the gas", "what_changes": "the number of ligands, n", "about": "These values are gathered from the members' own records, and the series may have further members that aren't given here. A pair of members is compared in the methods that have both. The methods disagree on it if two put it in opposite orders, each by more than any stated margin, and it's otherwise too close to tell if one is within that margin. Signs are counted likewise. A percentage is null where the mean size is within the margin. Agreement between methods doesn't show that they're right.", "quantities": [{"quantity": "the reaction's enthalpy at 298 K, in kJ/mol", "methods_and_checks": ["Single points, in Gaussian bases, on PBE0-D3(BJ) structures, with shared vibrational and spin–orbit terms. CCSD(T) is in a triple-zeta basis, with MP2's correction to quadruple zeta. A member may never have been made. The check that follows covers only the members that are marked as within it. On 30 measured transition metals' bond enthalpies (nearly all to F, Cl or methyl, and none of them to Zr or Hf), ωB97M-V is off by a mean of 18 kJ/mol (4.8%), and passes the marks that were set beforehand."], "members": [{"member": "WF6", "note": "It's within the check. ωB97M-V is 6% from this reaction's measured enthalpy, which is 508 kJ/mol by the data of Hildenbrand, J. Chem. Phys. 62, 3074 (1975), abstract; McBride, Zehe and Gordon, NASA/TP-2002-211556, Table B1; Standard Thermodynamic Properties of Chemical Substances, CRC Handbook (2000). Either may be at fault.", "ωB97M-V": 477.9, "PBE0-D3(BJ)": 481.4, "r²SCAN-D4": 525.3, "ωB97M(2)": 490.4, "CCSD(T)": 492.6}, {"member": "WF5", "note": "It's within the check.", "ωB97M-V": 443.8, "PBE0-D3(BJ)": 453.0, "r²SCAN-D4": 470.1, "ωB97M(2)": 439.6, "CCSD(T)": 437.4}, {"member": "WF4", "note": "It's within the check.", "ωB97M-V": 519.0, "PBE0-D3(BJ)": 491.3, "r²SCAN-D4": 524.8, "ωB97M(2)": 528.5, "CCSD(T)": 524.0}, {"member": "WF3", "note": "It's within the check. WF2 has a degenerate ground state, whose spin–orbit lowering (about 15 kJ/mol to first order) is treated only roughly, and may be missed in part or wholly. Every method shares that error. The methods disagree on the spin of WF2: the quintet is lower in r²SCAN-D4. Every value is for the triplet. The methods disagree on the spin of WF2: the broken-symmetry singlet (a mixture of spins, with ⟨S²⟩ = 1.00 in ωB97M-V) is lower in r²SCAN-D4. Every value is for the triplet.", "ωB97M-V": 514.7, "PBE0-D3(BJ)": 544.1, "r²SCAN-D4": 574.6, "ωB97M(2)": 516.9, "CCSD(T)": 519.7}, {"member": "WF2", "note": "It's within the check. WF2 has a degenerate ground state, whose spin–orbit lowering (about 15 kJ/mol to first order) is treated only roughly, and may be missed in part or wholly. Every method shares that error. The methods disagree on the spin of WF2: the quintet is lower in r²SCAN-D4. Every value is for the triplet. The methods disagree on the spin of WF2: the broken-symmetry singlet (a mixture of spins, with ⟨S²⟩ = 1.00 in ωB97M-V) is lower in r²SCAN-D4. Every value is for the triplet.", "ωB97M-V": 610.6, "PBE0-D3(BJ)": 557.1, "r²SCAN-D4": 556.4, "ωB97M(2)": 609.1, "CCSD(T)": 600.0}, {"member": "WF", "note": "It's within the check. In ωB97M-V the quintet of W is only 12 kJ/mol higher, which is too little to be sure of its spin.", "ωB97M-V": 523.8, "PBE0-D3(BJ)": 504.7, "r²SCAN-D4": 520.9, "ωB97M(2)": 526.7, "CCSD(T)": 512.6}], "agreement": {"margin": 4.0, "all methods": {"on_each_member's_sign": {"agree": 6, "disagree": 0}, "on_each_pair's_order": {"agree": 9, "disagree": 5, "too_close_to_tell": 1}}, "PBE0-D3(BJ) against ωB97M-V": {"on_each_member's_sign": {"agree": 6, "disagree": 0}, "on_each_pair's_order": {"agree": 13, "disagree": 2}, "mean_difference": -9.7, "mean_absolute_difference_as_percent_of_the_mean_size": 4.6, "mean_absolute_difference_in_changes_between_members_as_percent_of_their_mean_size": 56.1}, "r²SCAN-D4 against ωB97M-V": {"on_each_member's_sign": {"agree": 6, "disagree": 0}, "on_each_pair's_order": {"agree": 9, "disagree": 4, "too_close_to_tell": 2}, "mean_difference": 13.7, "mean_absolute_difference_as_percent_of_the_mean_size": 6.4, "mean_absolute_difference_in_changes_between_members_as_percent_of_their_mean_size": 76.0}, "ωB97M(2) against ωB97M-V": {"on_each_member's_sign": {"agree": 6, "disagree": 0}, "on_each_pair's_order": {"agree": 14, "disagree": 0, "too_close_to_tell": 1}, "mean_difference": 3.57, "mean_absolute_difference_as_percent_of_the_mean_size": 1.1, "mean_absolute_difference_in_changes_between_members_as_percent_of_their_mean_size": 12.0}, "CCSD(T) against ωB97M-V": {"on_each_member's_sign": {"agree": 6, "disagree": 0}, "on_each_pair's_order": {"agree": 13, "disagree": 2}, "mean_difference": -0.583, "mean_absolute_difference_as_percent_of_the_mean_size": 1.7, "mean_absolute_difference_in_changes_between_members_as_percent_of_their_mean_size": 19.2}}}, {"quantity": "the length of the bond that breaks, in Å", "methods_and_checks": ["Relaxed in PBE0-D3(BJ), in the DFT code. On 33 measured gas-phase bond lengths, PBE0-D3(BJ) is off by a mean of 0.009 Å (0.5%), and passes the marks that were set beforehand."], "members": [{"member": "WF6", "PBE0-D3(BJ)": 1.831}, {"member": "WF5", "PBE0-D3(BJ)": 1.882}, {"member": "WF4", "PBE0-D3(BJ)": 1.821}, {"member": "WF3", "PBE0-D3(BJ)": 1.859}, {"member": "WF2", "PBE0-D3(BJ)": 1.815}, {"member": "WF", "PBE0-D3(BJ)": 1.885}]}]}